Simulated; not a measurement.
{"formula": "AlVO4", "space_group": "Cmcm", "property": "band gap under pressure", "method": {"name": "r²SCAN, from cells of slightly less and more volume with the shape and atoms relaxed, at 0 K", "program": "dft", "known_error": "In our tests of r²SCAN on nine mostly stiff crystals without moments, the gap's dE/d ln V was on average 1.0 eV from the measured one and its dE/dP 7 meV per GPa, though a soft crystal's error per GPa can be many times that."}, "notes": ["The remaining notes are on the crystal's structure and ground state.", "In our tests on thirteen oxides of pentavalent V, the gap in r²SCAN was from 13% narrower than the measured one to 30% wider, and more often wider."], "caution": "Some of these results are doubtful; see the notes after them.", "values": {"gap_slope_with_pressure_meV_per_GPa": null, "gap_slope_with_log_volume_eV": null, "least_direct_gap_slope_with_log_volume_eV": null, "hydrostatic_bulk_modulus_GPa": 117}, "structure": {"cell": {"a": 5.497, "b": 8.067, "c": 5.822}, "sites": [["Al", "4a", 0, 0, 0], ["V", "4c", 0, 0.3578, 0.25], ["O", "8f", 0, 0.2334, 0.0257], ["O", "8g", 0.2286, 0.9807, 0.25]], "relaxed_in": "r²SCAN", "starting_structure": "a calculated one from the Alexandria database"}, "ground_state": {"method": "r²SCAN", "program": "dft", "energy_above_hull_meV_per_atom": 21, "band_gap_eV": 3.54, "magnetic_order": "none"}, "notes_on_the_results": {"notes": ["With 2% less and more volume (steps of 0.02 in ln V), and the shape and atoms relaxed, the pressure changes by +2.42 and −2.26 GPa, which is a bulk modulus of 117 GPa. Each 1% of volume changes a by 0.14%, b by 0.43% and c by 0.42%.", "The r²SCAN gap changes by +18 meV when squeezed and by −30 meV when stretched. Those make no single slope. The squeezed side alone gives a dE/d ln V of −0.90 eV and the stretched side −1.51, and neither counts as a result.", "The least direct gap changes by +18 meV when squeezed and by −30 meV when stretched. Those make no single slope. The squeezed side alone gives a dE/d ln V of −0.90 eV and the stretched side −1.51, and neither counts as a result.", "The remaining notes are on the crystal's structure and ground state.", "The crystal lies 21 meV per atom above another structure of this formula, one from the Materials Project in space group P-1."]}, "run_times": {"this_property": ["r²SCAN relaxation in a fixed cell, 8 runs (12 atoms, 320 k-points): from 7 s (2 steps) to 16 s (5 steps) on 16 vCPUs (AMD EPYC), summing to 96 s.", "r²SCAN single point with band energies, 3 runs (12 atoms, 72 k-points): from 8 s to 9 s (both of those: bands at 54 k-points) on 4 vCPUs (AMD EPYC), summing to 26 s.", "Together these used 27 vCPU-minutes."]}}